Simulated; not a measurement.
{"formula": "BaIr2GaAs", "space_group": "I4mm", "property": "optical response and colour of a metal", "method": {"name": "r²SCAN", "program": "dft", "known_error": "In our tests on 21 metals, its reflectance near 633 nm missed the measured one by 4 percentage points in the median, but by 19 to 28 in copper, TiN and AuAl₂, and in an earlier test by 38 in VN."}, "notes": ["The spectrum is that of independent particles, without local fields or spin–orbit coupling. The free electrons' damping isn't calculated, but taken as 0.1 eV. The transitions between bands are smeared by 0.1 eV, and their lifetimes, which would smooth peaks and dips, are left out.", "A reflectance is a flat surface's at normal incidence, and the colour is that of its mirror reflection in daylight. They and ε are means over polarisations. The film is free-standing and has that mean ε, and the sunlight is AM1.5G. The sphere is far smaller than the wavelength, and a value for a range is a mean over photon energy.", "The lowest plasmon is taken as the first energy at which ε₁ rises through zero with an ε₂ under 2, or under 5 if that zero is sharp. The strongest peak of energy loss can lie far higher."], "structure": {"cell": {"a": 4.199, "c": 12.071}, "sites": [["Ba", "2a", 0, 0, 0], ["Ir", "4b", 0, 0.5, 0.241], ["Ga", "2a", 0, 0, 0.3492], ["As", "2a", 0, 0, 0.6393]], "relaxed_in": "r²SCAN", "starting_structure": "a calculated one from the Open Quantum Materials Database"}, "values": {"unscreened_plasma_energy_of_free_electrons_eV": 3.01, "least_unscreened_plasma_energy_over_polarisations_eV": 2.58, "polarisation_of_plasmon_and_onset": "along c", "lowest_plasmon_eV": 6.98, "interband_onset_eV": null, "reflectance_percent": {"450 nm": 42, "550 nm": 42, "633 nm": 44, "650 nm": 46}, "permittivity_at_633_nm": {"ε1": 3.4, "ε2": 14}, "interband_ε2": {"0.5 eV": 13, "0.75 eV": 17, "1 eV": 18, "1.25 eV": 18, "1.5 eV": 20, "2 eV": 13, "3 eV": 12, "5 eV": 6.8}, "colour_CIELAB": {"L*": 71, "a*": 2, "b*": 1, "C*": 2}, "sunlight_absorbed_by_an_opaque_piece_percent": 53, "daylight_through_a_10_nm_film_percent": 32, "width_of_hyperbolic_range_eV": 0.0, "absorption_of_a_small_sphere_in_water_um2_per_um3": {"400 to 700 nm": 16, "700 to 1350 nm": 5.5}, "mean_interband_ε2_from_800_to_2500_nm": 17}, "ground_state": {"method": "r²SCAN", "program": "dft", "energy_above_hull_meV_per_atom": 14, "magnetic_order": "none"}, "notes_on_the_results": {"notes": ["The free electrons' plasma energy is 3.01 eV (2.6 across c and 3.7 along c). The plasmon is given for light polarised along c, where the crystal conducts best. That polarisation's ε₁ first rises through zero at 1.12 eV, but with an ε₂ of 17 that is too damped to count as a plasmon. The lowest zero that is sharp, or has little loss, is the plasmon at 6.98 eV. By axis, the lowest plasmons are: none under 8 eV (a zero at 0.46 eV is too damped) across c and 6.98 eV (a zero at 1.12 eV is too damped) along c.", "Up to 8 eV, the mean ε₂ of the transitions between bands has a local peak of 23 at 1.6 eV. For light polarised along c, the ε₂ of the transitions between bands is already over 1 at 0.3 eV, the lowest energy that is looked at, so no onset is given. A clear window, in which it stays under 1 just above the plasmon, is looked for only where the plasmon lies under 5 eV.", "At 633 nm, by axis, ε is 5.3 + 16i across c and −0.50 + 8.7i along c. Depending on the polarisation, it reflects 46% across c and 41% along c, a contrast of 5 points.", "The absorption of a small sphere of it in water has no strong, clear peak between 0.5 and 5 eV, but rises to 55 μm² per μm³ by 5 eV. The sphere's plasmon needs ε₁ near −3.5 and a small ε₂.", "From 3.61 eV to 4.52 eV, ε₁ is negative for one polarisation and positive for another, and that is the widest of several such stretches. But to count as hyperbolic it has to be larger in size than ε₂ in both, and no such range is 0.05 eV wide. Within that stretch it comes nearest at 3.80 eV, where ε is −3.1 + 10i across c and 4.2 + 5.1i along c."]}, "run_times": {"this_property": ["r²SCAN single point with independent-particle optics (5 atoms, 576 k-points, 83 bands, k·p interpolation between the k-points): 57 s on 4 vCPUs (AMD EPYC)."]}}